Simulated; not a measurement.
{"material": "amorphous SiO₂/largely crystalline HfO₂ with an oxide layer of 75% Mg and 25% Pr", "family": "dipole layers between amorphous silica and largely crystalline hafnia", "design": {"dopant": "Mg", "codopant": "Pr", "share": 25}, "added_cations_1e14_per_cm2": {"Mg": 5.44, "Pr": 1.81}, "method": "Learned potentials made this structure. NEP89 quenched the two films, and PET-MAD relaxed them, and then, with every mass set to 25 u, melted the middle of the stack at 5000 K, held it at 3200 K for 4.5 ps, cooled it to 1400 K in 9 ps and then to 100 K, and relaxed it. r²SCAN in our DFT code at 500 eV (PAW, Γ point, dipole correction) then relaxed it for up to 12 steps, towards 0.12 eV/Å. Atoms tagged 0 stayed where the potentials put them, and those tagged 2 moved as one body. The undoped stacks' and crystalline oxides' values were calculated beforehand in our DFT code, with the same PAW files. A threshold shift is the vacuum step of a blank, which is the same stack with a layer of HfO₂, less this stack's. The learned potential is poor for open 4f shells, so it melted La in place of Pr, and only the DFT relaxation tells the two apart. There Pr is trivalent, with its 4f electrons held in the core, so their levels are left out of the gap.", "check_against_measurements": "This method missed its check: for six elements, differences between mean shifts were 0.32 V off, where 0.25 was allowed and predicting no change gives 0.44. That supports a large change's direction, and not its size. The other quantities are unchecked. No measured shift was compared for Pr.", "limits": "There is no silicon channel, gate metal or fixed charge, and the layer was put at the interface by hand. The potentials have no explicit long-range electrostatics. PET-MAD's energies favour large dipoles more than r²SCAN's do, so it probably exaggerates differences between layers. The slab's free faces can set its gap. The melt's height is fixed by an assumed volume for each oxide, which the added thickness mostly repeats.", "note": "This is one small glass. Its step scatters from glass to glass by 0.6 to 1.2 V, depending on the layer, so only the mean of many is a prediction. A state's shares are as our DFT code divides it among the atoms, and another division would give other shares.", "caution": "Some of these results are doubtful; see the notes after them.", "zero_of_the_shifts": "The blank only adds HfO₂ to HfO₂, which should shift nothing, yet its vacuum step lies 0.26 ± 0.05 V from that of the stack with no layer, for an unknown cause. So the zero of these shifts is unsure by about that much, and those from the blank were mostly more negative than the measured ones.", "threshold_shift_of_all_cells_V": {"mean": -0.412, "standard_error": 0.072, "cells": 128, "mean_from_the_stack_with_no_layer": -0.147}, "r2SCAN": {"vacuum_step_hafnia_less_silica_eV": 0.68, "slab_gap_eV": 4.205, "highest_filled_state_shares": {"Si": 0.0, "O": 0.95, "Hf": 0.05, "Pr": 0.0, "Mg": 0.0}, "lowest_empty_state_shares": {"Si": 0.23, "O": 0.66, "Hf": 0.02, "Pr": 0.03, "Mg": 0.06}, "threshold_shift_V": -1.076, "largest_force_left_eV_per_angstrom": 0.093, "dopants": {"Mg": {"effective_coordination_number": 4.25, "oxygen_bond_angstrom": 2.034, "share_of_its_oxygens_on_Si": 0.76, "share_of_its_oxygens_on_Hf": 0.48}, "Pr": {"effective_coordination_number": 5.33, "oxygen_bond_angstrom": 2.41, "share_of_its_oxygens_on_Si": 0.82, "share_of_its_oxygens_on_Hf": 0.73}}, "Si_O_Si_bridges": 36, "oxygens_on_one_Si": 24, "O_O_bonds": 0}, "structure_from_the_learned_potentials": {"cell_angstrom": [10.5, 10.5, 29.0], "elements": "Si O O Si Si Si Si O O Si Si O Si O O O O O O Si O O Si O O O O Si O Si O Si O O O O O O Si O O O Si O Si O Si Si O Si O Si Si O O Si O O O O O O O Si O Si O O O O O O O O O O Hf O O O O O O Hf Hf O Hf Hf Hf Hf O Hf O O Hf Hf Hf O O O O O O Hf Hf O O O O O O O Hf O O Hf O O O O O Hf O Hf O O O O O O O Hf O Hf O Hf Hf O O O Hf O Hf Hf O O Pr O O O Mg O Mg O Mg O Mg Mg Pr O Mg", "tags": "11100111110010101000110110011010100010101011100001110010100110110111010111121121121111111211121121112122112111212211122121112212122112112111221111111111111111111", "positions_angstrom": [[4.819, 1.777, 15.774], [2.037, 4.795, 11.194], [0.199, 9.967, 12.108], [3.596, 3.694, 6.468], [5.059, 10.08, 8.288], [7.344, 2.39, 17.492], [10.044, 6.938, 10.678], [4.489, 2.27, 14.279], [0.729, 3.798, 13.657], [1.47, 10.407, 15.357], [6.963, 6.134, 8.055], [6.933, 4.547, 8.346], [9.606, 9.904, 10.963], [4.485, 0.013, 5.077], [6.491, 5.836, 12.149], [4.47, 0.942, 7.591], [9.538, 6.057, 17.003], [0.477, 1.61, 7.735], [4.698, 9.013, 7.14], [1.615, 8.083, 6.926], [4.49, 4.878, 10.368], [10.261, 6.203, 9.219], [4.222, 6.594, 6.42], [0.874, 2.3, 11.276], [7.693, 4.01, 10.594], [10.227, 4.294, 7.077], [6.672, 10.283, 8.454], [3.802, 8.665, 10.897], [8.114, 0.219, 14.243], [5.058, 1.201, 6.074], [0.598, 3.705, 16.171], [3.952, 9.093, 5.676], [10.011, 0.099, 9.566], [4.401, 7.62, 5.14], [2.312, 8.982, 5.717], [0.42, 6.954, 6.854], [8.704, 4.699, 14.365], [8.428, 6.353, 7.352], [4.372, 3.461, 9.547], [5.656, 6.439, 7.163], [9.223, 8.362, 10.535], [4.059, 3.789, 8.015], [7.396, 0.791, 12.881], [3.255, 2.6, 10.337], [7.177, 3.259, 9.245], [4.502, 2.638, 5.624], [7.608, 0.792, 7.555], [0.862, 3.185, 7.552], [8.03, 2.126, 8.427], [7.467, 5.62, 10.936], [2.153, 0.542, 14.032], [1.762, 3.332, 10.505], [9.959, 5.845, 7.593], [2.048, 3.235, 6.452], [5.092, 8.182, 11.711], [10.395, 0.1, 7.988], [7.078, 6.62, 9.642], [1.39, 3.783, 8.978], [3.802, 5.15, 5.819], [4.371, 9.577, 9.646], [2.872, 9.627, 11.818], [8.996, 0.065, 7.126], [0.611, 7.06, 11.878], [3.35, 5.763, 11.223], [0.916, 9.347, 7.727], [1.428, 4.514, 14.949], [5.75, 2.61, 9.681], [3.09, 7.23, 10.504], [6.688, 1.162, 6.239], [8.98, 5.958, 11.477], [2.917, 7.122, 7.335], [3.762, 2.265, 16.952], [4.497, 7.747, 18.062], [1.409, 5.735, 17.752], [9.245, 7.595, 20.196], [6.838, 0.207, 23.923], [7.492, 9.009, 15.244], [2.546, 10.344, 16.632], [8.768, 5.983, 22.283], [8.642, 7.448, 15.331], [8.27, 3.687, 17.032], [10.032, 3.943, 21.541], [6.979, 8.325, 13.406], [10.304, 4.29, 17.982], [4.207, 8.88, 16.359], [9.394, 5.371, 19.349], [7.748, 5.616, 15.809], [5.537, 6.564, 19.264], [0.28, 2.342, 20.579], [5.366, 5.784, 22.792], [3.896, 7.235, 20.542], [5.655, 2.245, 20.978], [3.818, 8.515, 14.292], [3.679, 9.375, 22.751], [8.596, 7.466, 18.275], [10.398, 5.899, 21.0], [7.705, 7.562, 21.576], [3.889, 5.137, 18.921], [3.98, 2.301, 19.757], [2.441, 7.817, 16.822], [6.75, 4.785, 23.766], [0.828, 6.066, 14.704], [0.47, 7.484, 22.046], [5.598, 9.826, 22.732], [3.304, 0.809, 18.402], [3.626, 10.172, 19.978], [7.512, 2.65, 21.833], [6.397, 5.975, 21.023], [9.794, 2.354, 18.775], [5.019, 0.159, 15.456], [2.09, 2.446, 21.667], [1.265, 8.016, 19.71], [2.842, 0.518, 21.495], [6.164, 7.854, 22.903], [7.478, 8.979, 17.388], [6.894, 10.231, 18.883], [6.99, 6.202, 17.841], [6.484, 0.239, 21.115], [4.724, 4.07, 21.769], [6.23, 2.461, 16.285], [3.612, 6.515, 23.294], [3.005, 4.054, 20.599], [5.84, 7.921, 15.632], [2.624, 7.057, 18.75], [8.647, 9.241, 22.194], [9.991, 0.775, 21.638], [1.238, 0.689, 19.245], [9.003, 2.37, 23.872], [1.447, 3.623, 19.27], [1.939, 5.609, 21.26], [4.559, 1.261, 22.319], [10.07, 0.391, 17.974], [3.899, 5.886, 12.73], [8.28, 0.899, 22.753], [6.02, 5.5, 14.748], [10.333, 9.225, 20.951], [8.404, 4.026, 22.968], [6.792, 8.25, 19.766], [0.917, 8.922, 14.888], [6.696, 2.059, 18.989], [2.562, 7.642, 22.05], [1.557, 9.573, 21.799], [0.578, 7.342, 16.256], [5.297, 7.201, 13.658], [2.941, 4.57, 15.392], [0.213, 0.742, 16.008], [5.648, 3.842, 13.147], [8.954, 10.105, 19.444], [7.609, 2.373, 12.983], [8.131, 0.959, 17.271], [10.174, 5.511, 13.14], [8.173, 0.019, 11.539], [4.174, 0.004, 13.598], [10.129, 8.729, 17.477], [1.418, 8.551, 12.946], [5.905, 0.277, 12.558], [6.738, 9.098, 11.648], [1.631, 0.775, 12.116], [9.478, 2.532, 14.649], [5.071, 10.368, 17.932], [2.994, 4.18, 17.29]]}, "structure_after_r2SCAN": {"cell_angstrom": [10.5, 10.5, 29.0], "elements": "Si O O Si Si Si Si O O Si Si O Si O O O O O O Si O O Si O O O O Si O Si O Si O O O O O O Si O O O Si O Si O Si Si O Si O Si Si O O Si O O O O O O O Si O Si O O O O O O O O O O Hf O O O O O O Hf Hf O Hf Hf Hf Hf O Hf O O Hf Hf Hf O O O O O O Hf Hf O O O O O O O Hf O O Hf O O O O O Hf O Hf O O O O O O O Hf O Hf O Hf Hf O O O Hf O Hf Hf O O Pr O O O Mg O Mg O Mg O Mg Mg Pr O Mg", "tags": "11100111110010101000110110011010100010101011100001110010100110110111010111121121121111111211121121112122112111212211122121112212122112112111221111111111111111111", "positions_angstrom": [[5.004, 1.67, 15.623], [2.096, 4.719, 11.196], [0.25, 9.922, 12.076], [3.596, 3.694, 6.468], [5.059, 10.08, 8.288], [7.534, 2.265, 17.327], [10.082, 6.91, 10.642], [4.626, 2.142, 14.136], [0.819, 3.633, 13.51], [1.622, 10.312, 15.228], [6.963, 6.134, 8.055], [6.933, 4.547, 8.346], [9.66, 9.869, 10.932], [4.485, 0.013, 5.077], [6.526, 5.825, 12.109], [4.47, 0.942, 7.591], [9.736, 5.953, 16.842], [0.477, 1.61, 7.735], [4.698, 9.013, 7.14], [1.615, 8.083, 6.926], [4.543, 4.806, 10.364], [10.281, 6.163, 9.196], [4.222, 6.594, 6.42], [0.881, 2.207, 11.179], [7.71, 3.998, 10.58], [10.227, 4.294, 7.077], [6.672, 10.283, 8.454], [3.846, 8.584, 10.846], [8.229, 0.183, 14.121], [5.058, 1.201, 6.074], [0.731, 3.566, 16.003], [3.952, 9.093, 5.676], [10.053, 0.1, 9.556], [4.401, 7.62, 5.14], [2.312, 8.982, 5.717], [0.42, 6.954, 6.854], [8.786, 4.584, 14.21], [8.428, 6.353, 7.352], [4.388, 3.412, 9.533], [5.656, 6.439, 7.163], [9.289, 8.337, 10.468], [4.059, 3.789, 8.015], [7.459, 0.747, 12.786], [3.263, 2.532, 10.278], [7.182, 3.255, 9.238], [4.502, 2.638, 5.624], [7.608, 0.792, 7.555], [0.862, 3.185, 7.552], [8.03, 2.126, 8.427], [7.502, 5.612, 10.908], [2.28, 0.48, 13.917], [1.781, 3.277, 10.48], [9.959, 5.845, 7.593], [2.048, 3.235, 6.452], [5.161, 8.135, 11.625], [10.395, 0.1, 7.988], [7.1, 6.624, 9.631], [1.39, 3.783, 8.978], [3.802, 5.15, 5.819], [4.37, 9.543, 9.614], [2.898, 9.538, 11.738], [8.996, 0.065, 7.126], [0.676, 7.003, 11.804], [3.409, 5.69, 11.219], [0.916, 9.347, 7.727], [1.57, 4.345, 14.775], [5.768, 2.567, 9.639], [3.147, 7.141, 10.463], [6.688, 1.162, 6.239], [9.018, 5.935, 11.431], [2.917, 7.122, 7.335], [3.972, 2.152, 16.816], [4.705, 7.607, 17.902], [1.632, 5.578, 17.556], [9.468, 7.449, 20.041], [7.066, 0.057, 23.752], [7.678, 8.922, 15.094], [2.705, 10.243, 16.488], [8.996, 5.833, 22.112], [8.814, 7.344, 15.132], [8.48, 3.544, 16.864], [10.26, 3.793, 21.371], [7.11, 8.285, 13.258], [10.511, 4.153, 17.827], [4.387, 8.785, 16.242], [9.607, 5.236, 19.183], [7.936, 5.552, 15.68], [5.754, 6.43, 19.093], [0.5, 2.199, 20.421], [5.594, 5.633, 22.622], [4.111, 7.093, 20.367], [5.875, 2.116, 20.827], [3.962, 8.464, 14.185], [3.906, 9.225, 22.58], [8.824, 7.365, 18.129], [10.623, 5.751, 20.835], [7.933, 7.411, 21.406], [4.115, 4.985, 18.756], [4.192, 2.134, 19.613], [2.633, 7.704, 16.684], [6.978, 4.635, 23.596], [0.998, 5.91, 14.546], [0.698, 7.334, 21.876], [5.826, 9.676, 22.562], [3.5, 0.686, 18.254], [3.807, 10.002, 19.797], [7.74, 2.5, 21.662], [6.614, 5.835, 20.844], [9.997, 2.219, 18.623], [5.202, 0.062, 15.33], [2.318, 2.296, 21.497], [1.468, 7.844, 19.539], [3.07, 0.368, 21.325], [6.392, 7.704, 22.732], [7.699, 8.861, 17.226], [7.091, 10.092, 18.73], [7.21, 6.083, 17.689], [6.712, 0.089, 20.945], [4.952, 3.92, 21.599], [6.432, 2.361, 16.099], [3.84, 6.365, 23.124], [3.225, 3.904, 20.429], [6.025, 7.869, 15.499], [2.835, 6.899, 18.585], [8.875, 9.091, 22.023], [10.219, 0.625, 21.467], [1.444, 0.566, 19.061], [9.231, 2.22, 23.702], [1.662, 3.486, 19.102], [2.167, 5.459, 21.09], [4.786, 1.111, 22.148], [10.271, 0.261, 17.823], [3.976, 5.836, 12.708], [8.508, 0.749, 22.583], [6.15, 5.458, 14.714], [10.558, 9.075, 20.8], [8.632, 3.876, 22.797], [7.017, 8.11, 19.592], [1.082, 8.821, 14.765], [6.886, 1.951, 18.819], [2.79, 7.492, 21.88], [1.785, 9.423, 21.628], [0.79, 7.211, 16.097], [5.433, 7.148, 13.565], [3.091, 4.368, 15.195], [0.35, 0.637, 15.849], [5.815, 3.815, 13.184], [9.16, 9.937, 19.269], [7.679, 2.326, 12.893], [8.326, 0.84, 17.108], [10.272, 5.38, 13.038], [8.231, -0.002, 11.449], [4.286, -0.056, 13.504], [10.343, 8.597, 17.306], [1.492, 8.484, 12.84], [5.981, 0.222, 12.444], [6.789, 9.073, 11.524], [1.708, 0.713, 12.032], [9.563, 2.417, 14.566], [5.267, 10.227, 17.784], [3.211, 4.062, 17.101]]}, "notes_on_the_results": {"known_limit": "Where our DFT code holds a lanthanide's 4f shell in the core, it uses pslibrary's PAW files with an added f projector. That projector was set by agreement with VASP, so a repeat in VASP isn't wholly independent. "}, "run_times": ["melt and quench of 2 cells with the learned potential PET-MAD, 64 runs (161 atoms): 2,188 to 4,863 s each on 4 vCPUs (AMD EPYC, Intel Xeon).", "r²SCAN relaxation in our DFT code, 128 runs (161 atoms): 121 to 919 s each on 16 vCPUs (AMD EPYC, Intel Xeon).", "HSE06 single point in our DFT code, 4 runs (161 atoms): 596 to 662 s each on 16 vCPUs (AMD EPYC)."]}